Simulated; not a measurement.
{"formula": "MgAl2O4", "space_group": "Fd-3m", "property": "a dopant's or impurity's charge states, levels and formation energy", "of": {"defect": "As on O's site"}, "series": ["Guests on O's site in MgAl2O4 (Fd-3m)", "As on O's site in different crystals"], "results": {"r²SCAN": {"method": {"name": "r²SCAN supercell at one k-point, searched from several starting structures in PBEsol, corrected for its size, and set against HSE06's band edges, with the energies of the states that are stable or nearly so from a larger supercell of 182 atoms", "program": "VASP 6.6.1 for the supercells and the alignment of the band edges, and our DFT code for the host's permittivities, gap in HSE06 and competing phases, with our own scripts for the search, the relaxations and the size correction", "known_error": "As it's run here, 23 levels of single acceptors were 0.20 eV from measured ones on average, or 48% of their mean depth, and mostly too deep. It gave no value for 1 more, which may be the harder ones. The tests of the method as it's run here weren't blind: the calculation, and our rules for which values count, were refined after results on those cases had been seen, though nothing was fitted to them. With earlier builds and no larger supercell, a blind test missed our pass mark on 15 acceptors, whose depths were 0.20 eV from measured ones on average (75% of the mean depth), and mostly too large. Formation energies were checked only for 8 interstitial 3d metals in Si, and were 0.43 eV (16%) from measured ones on average, and mostly too low.", "formation_energies": "They are VASP's, all lowered by 0.14 eV, which is our DFT code's difference from it on single points at a charge of +1, each with its own elements. That is because VASP's PAW files here are lighter."}, "values": {"host_band_gap_in_HSE06_eV": 7.18, "stable_charges": null, "transition_levels": [{"charges": "+3/+2", "above_valence_band_eV": null, "below_conduction_band_eV": null}, {"charges": "+2/+1", "above_valence_band_eV": null, "below_conduction_band_eV": null}, {"charges": "+1/0", "above_valence_band_eV": 3.72, "below_conduction_band_eV": 3.46}, {"charges": "0/-1", "above_valence_band_eV": 4.38, "below_conduction_band_eV": 2.8}], "formation_energy_with_fermi_level_at_valence_band_top_eV": {"+3": null, "+2": null, "+1": 1.99, "0": 5.71, "-1": 10.1}, "formation_energy_with_fermi_level_in_mid_gap_eV": null, "growth_for_these_energies": {"favours_the_defect": "most", "chemical_potentials_from_elements_at_0_K_eV": {"As": -0.06, "O": -4.78}, "in_equilibrium_with": ["solid MgAs₄ from the Materials Project", "solid AlAs from the Materials Project", "solid Mg₃As₂ from the Materials Project"]}, "unpaired_electrons": {"+3": null, "+2": 3, "+1": 2, "0": 1, "-1": 0}, "capture_of_a_carrier": {"charge_before": -1, "captures": "hole", "zero_phonon_line_eV": 4.38, "relaxation_energy_eV": 1.21, "mean_phonon_energy_meV": 76, "huang_rhys_factor": 16.0, "classical_barrier_to_nonradiative_capture_eV": 2.08, "emission_peak_if_radiative_eV": 3.17, "emission_width_at_300_K_eV": 0.75}}, "bader_charges": {"method": "Bader's partition of r²SCAN's density in our DFT code, on VASP's structures and spins, in units of e. They are usually much smaller than formal charges.", "by_the_cell's_charge": {"+3": {"guest": 0.37, "atom_that_it_replaces": -1.73, "nearest_neighbours": [{"element": "O", "count": 2, "mean_charge": -1.51, "in_the_perfect_crystal": -1.73}]}, "+2": {"guest": -0.3, "atom_that_it_replaces": -1.73, "nearest_neighbours": [{"element": "Mg", "count": 1, "mean_charge": 1.74, "in_the_perfect_crystal": 1.75}, {"element": "Al", "count": 3, "mean_charge": 2.57, "in_the_perfect_crystal": 2.59}, {"element": "O", "count": 9, "mean_charge": -1.69, "in_the_perfect_crystal": -1.73}]}, "+1": {"guest": -0.9, "atom_that_it_replaces": -1.73, "nearest_neighbours": [{"element": "Mg", "count": 1, "mean_charge": 1.74, "in_the_perfect_crystal": 1.75}, {"element": "Al", "count": 3, "mean_charge": 2.56, "in_the_perfect_crystal": 2.59}, {"element": "O", "count": 9, "mean_charge": -1.71, "in_the_perfect_crystal": -1.73}]}, "0": {"guest": -1.57, "atom_that_it_replaces": -1.73, "nearest_neighbours": [{"element": "Mg", "count": 1, "mean_charge": 1.73, "in_the_perfect_crystal": 1.75}, {"element": "Al", "count": 3, "mean_charge": 2.55, "in_the_perfect_crystal": 2.59}]}, "−1": {"guest": -2.23, "atom_that_it_replaces": -1.73, "nearest_neighbours": [{"element": "Mg", "count": 1, "mean_charge": 1.73, "in_the_perfect_crystal": 1.75}, {"element": "Al", "count": 3, "mean_charge": 2.53, "in_the_perfect_crystal": 2.59}]}}}, "second_code": {"method": "Our DFT code repeated the stable states in r²SCAN as single points on VASP's structures and spins, with its own PAW files and its own energies of the elements. It then searched each for a lower electronic state, with the spin free and the atoms held. The structures, the band edges, any change in a larger supercell and any hydrogen-like estimate are taken from the first calculation, so those aren't checked.", "levels_above_valence_band": {"(+1/0)": {"VASP_eV": 3.72, "dft_eV": 3.72, "difference_as_percent_of_the_gap": -0.1}, "(0/−1)": {"VASP_eV": 4.38, "dft_eV": 4.36, "difference_as_percent_of_the_gap": -0.4}}, "search_by_charge": {"+3": "It found no state more than 0.05 eV lower.", "+2": "It found no state more than 0.05 eV lower.", "+1": "It found no state more than 0.05 eV lower.", "0": "It found no state more than 0.05 eV lower.", "−1": "It found no state more than 0.05 eV lower."}}, "g0w0": {"method": "Our DFT code ran G₀W₀ from r²SCAN, without spin–orbit coupling, on the host's own cell, with a k-mesh of 3×3×3, and on the defect's closed shells, with the supercell's 84 sites and one k-point. A closed shell's quasiparticle gives the level with the atoms held, and our own code corrects that for the cell's size, taking its charge as a point. VASP's energy of the relaxation that follows is added where an electron leaves, and subtracted where one arrives. A level that takes several electrons at once is the mean of its steps. These levels weren't converged in the cell's size or checked against measurements, and a d or f level can depend strongly on the functional from which G₀W₀ starts.", "host's_gap_eV": 8.76, "levels": {"(0/−1)": {"r²SCAN's_level_as_percent_of_HSE06's_gap": 61, "G₀W₀'s_level_above_its_valence_band_eV": 5.12, "as_percent_of_its_gap": 58, "steps": [{"from_charge": -1, "to_charge": 0, "G₀W₀'s_level_with_the_atoms_held_eV": 4.0, "r²SCAN's_relaxation_energy_eV": 1.21, "change_in_a_larger_supercell_eV": -0.1}]}}}}, "HSE06": {"method": {"name": "HSE06 supercell at one k-point, with the atoms relaxed from where r²SCAN left them after a search in PBEsol, and corrected for its size, with r²SCAN's changes of energy in a larger supercell of 182 atoms", "program": "Our DFT code, after the semilocal runs in VASP 6.6.1, with our own scripts for the search, the relaxations and the size correction", "known_error": "As it's run here, 22 levels of single acceptors were 0.12 eV from measured ones on average, or 29% of their mean depth. It gave no value for 2 more, which may be the harder ones. The tests of the method as it's run here weren't blind: the calculation, and our rules for which values count, were refined after results on those cases had been seen, though nothing was fitted to them."}, "values": {"host_band_gap_eV": 7.18, "stable_charges": null, "transition_levels": [{"charges": "+3/+2", "above_valence_band_eV": null, "below_conduction_band_eV": null}, {"charges": "+2/+1", "above_valence_band_eV": null, "below_conduction_band_eV": null}, {"charges": "+1/0", "above_valence_band_eV": 3.6, "below_conduction_band_eV": 3.58}, {"charges": "0/-1", "above_valence_band_eV": 4.23, "below_conduction_band_eV": 2.95}], "capture_of_a_carrier": {"charge_before": -1, "captures": "hole", "zero_phonon_line_eV": 4.23, "relaxation_energy_eV": 1.17, "mean_phonon_energy_meV": 75, "huang_rhys_factor": 15.6, "classical_barrier_to_nonradiative_capture_eV": 2.0, "emission_peak_if_radiative_eV": 3.06, "emission_width_at_300_K_eV": 0.74}}}, "DD-RSH-CAM": {"method": {"name": "DD-RSH-CAM supercell at one k-point, with the atoms relaxed from where r²SCAN left them after a search in PBEsol, and corrected for its size, with r²SCAN's changes of energy in a larger supercell of 182 atoms", "program": "Our DFT code, after the semilocal runs in VASP 6.6.1, with our own scripts for the search, the relaxations and the size correction", "known_error": "As it's run here, 20 levels of single acceptors were 0.53 eV from measured ones on average, or 122% of their mean depth, and mostly too deep. We count that as a miss. It gave no value for 4 more, which may be the harder ones. The tests of the method as it's run here weren't blind: the calculation, and our rules for which values count, were refined after results on those cases had been seen, though nothing was fitted to them."}, "values": {"host_band_gap_eV": 9.23, "stable_charges": null, "transition_levels": [{"charges": "+3/+1", "above_valence_band_eV": null, "below_conduction_band_eV": null}, {"charges": "+1/0", "above_valence_band_eV": 4.97, "below_conduction_band_eV": 4.26}, {"charges": "0/-1", "above_valence_band_eV": 5.61, "below_conduction_band_eV": 3.63}], "capture_of_a_carrier": {"charge_before": -1, "captures": "hole", "zero_phonon_line_eV": 5.61, "relaxation_energy_eV": 1.21, "mean_phonon_energy_meV": 78, "huang_rhys_factor": 15.5, "classical_barrier_to_nonradiative_capture_eV": 3.98, "emission_peak_if_radiative_eV": 4.4, "emission_width_at_300_K_eV": 0.76}}}}, "agreement": "This defect has no settled list of stable charges in r²SCAN, HSE06 or DD-RSH-CAM, so the functionals aren't compared on those, or on whether it has donor or acceptor levels. Of the levels that can be compared, (+1/0) differs most: r²SCAN, HSE06 and DD-RSH-CAM put it 52%, 50% and 54% of the way up their gaps, and differ by 4% of the gap. Levels that aren't settled in r²SCAN, HSE06 and DD-RSH-CAM are left out of this comparison, and may differ more. These results aren't independent: the hybrids start from r²SCAN's structures and spins, or from each other's, and try no other charge, and r²SCAN takes HSE06's band edges.", "explaining_quantities": {"about": "These are for the first supercell, and the charges that came out stable, except those whose energy is only an estimate. Each functional relaxes from the last one's structure, and stops once it's predicted to gain under 8 meV more (16 in r²SCAN, after its first step), so distances may be a few hundredths of an Å off its own minimum, or still the last one's. One k-point can split bonds that should be equal, by as much as 6% for a soft centre in a narrow gap, and so a splitting of that size doesn't show a real distortion. A guest's move off its site may be false too. Orbitals are Kohn–Sham ones at the supercell's one k-point, which misses the band edges, and count from that functional's own valence-band top with no correction for the cell's charge, so they aren't transition levels. The nearest atoms needn't all be bonded.", "host_band_edges_on_r²SCAN's_structure_with_the_mean_potentials_aligned": {"r²SCAN": {"valence_band_top_eV": 0.0, "conduction_band_bottom_eV": 6.2}, "HSE06": {"valence_band_top_eV": -0.86, "conduction_band_bottom_eV": 6.32}}, "host_static_permittivity_in_r²SCAN_principal_values": [8.0, 8.0, 8.0], "r²SCAN": {"moments_and_shares": "within VASP's atomic spheres", "nearest_atoms_of_the_replaced_atom_Å": {"Al": [1.92, 1.92, 1.92], "Mg": [1.94]}, "by_charge": {"+3": {"is_settled": false, "nearest_atoms_Å": {"O": [1.95, 1.95], "Mg": [2.46], "Al": [2.5]}, "guest_off_its_site_Å": 1.09, "largest_move_of_a_host_atom_Å": 1.16, "the_cell's_moment_μB": 0, "highest_filled_orbital": {"eV": 2.0, "percent_on_the_guest": 45}, "lowest_empty_orbital": {"eV": 4.51, "percent_on_the_guest": 50}}, "+2": {"is_settled": false, "nearest_atoms_Å": {"Mg": [2.52], "Al": [2.54, 2.59, 2.59], "O": [2.59, 2.59, 2.66, 2.94, 2.94, 2.96, 2.96, 2.98]}, "guest_off_its_site_Å": 0.76, "largest_move_of_a_host_atom_Å": 1.34, "the_cell's_moment_μB": 3, "moment_on_the_guest_μB": 1.1, "highest_filled_orbital": {"eV": 1.67, "percent_on_the_guest": 49}, "lowest_empty_orbital": {"eV": 3.02, "percent_on_the_guest": 50}}, "+1": {"is_settled": false, "nearest_atoms_Å": {"Mg": [2.42], "Al": [2.44, 2.48, 2.48], "O": [2.78, 2.78, 2.8, 2.93, 2.93, 2.93, 2.93, 2.94]}, "guest_off_its_site_Å": 0.63, "largest_move_of_a_host_atom_Å": 1.11, "the_cell's_moment_μB": 2, "moment_on_the_guest_μB": 0.74, "highest_filled_orbital": {"eV": 2.23, "percent_on_the_guest": 48}, "lowest_empty_orbital": {"eV": 3.49, "percent_on_the_guest": 58}}, "0": {"is_settled": false, "nearest_atoms_Å": {"Al": [2.31, 2.39, 2.39], "Mg": [2.37], "O": [2.86, 2.86]}, "guest_off_its_site_Å": 0.54, "largest_move_of_a_host_atom_Å": 0.96, "the_cell's_moment_μB": 1, "moment_on_the_guest_μB": 0.36, "highest_filled_orbital": {"eV": 2.75, "percent_on_the_guest": 53}, "lowest_empty_orbital": {"eV": 3.75, "percent_on_the_guest": 55}}, "-1": {"is_settled": false, "nearest_atoms_Å": {"Al": [2.27, 2.28, 2.28], "Mg": [2.32]}, "guest_off_its_site_Å": 0.45, "largest_move_of_a_host_atom_Å": 0.83, "the_cell's_moment_μB": 0, "highest_filled_orbital": {"eV": 3.12, "percent_on_the_guest": 52}, "lowest_empty_orbital": {"eV": 7.15, "percent_on_the_guest": 2}}}}, "HSE06": {"moments_and_shares": "Hirshfeld's and Voronoi's, in our DFT code", "nearest_atoms_of_the_replaced_atom_Å": {"Al": [1.92, 1.92, 1.92], "Mg": [1.94]}, "by_charge": {"+3": {"is_settled": false, "nearest_atoms_Å": {"O": [1.92, 1.92], "Mg": [2.47], "Al": [2.5]}, "guest_off_its_site_Å": 1.08, "largest_move_of_a_host_atom_Å": 1.15, "the_cell's_moment_μB": 0, "highest_filled_orbital": {"eV": 2.38, "percent_on_the_guest": 42}, "lowest_empty_orbital": {"eV": 5.88, "percent_on_the_guest": 43}}, "+2": {"is_settled": false, "nearest_atoms_Å": {"Mg": [2.52], "Al": [2.55, 2.59, 2.6], "O": [2.59, 2.59, 2.66, 2.94, 2.94, 2.96, 2.96, 2.99]}, "guest_off_its_site_Å": 0.76, "largest_move_of_a_host_atom_Å": 1.34, "the_cell's_moment_μB": 3, "moment_on_the_guest_μB": 1.62, "highest_filled_orbital": {"eV": 1.9, "percent_on_the_guest": 50}, "lowest_empty_orbital": {"eV": 4.04, "percent_on_the_guest": 46}}, "+1": {"is_settled": false, "nearest_atoms_Å": {"Mg": [2.4], "Al": [2.45, 2.49, 2.49], "O": [2.77, 2.77, 2.79, 2.93, 2.93, 2.93, 2.93, 2.95]}, "guest_off_its_site_Å": 0.65, "largest_move_of_a_host_atom_Å": 1.11, "the_cell's_moment_μB": 2, "moment_on_the_guest_μB": 1.11, "highest_filled_orbital": {"eV": 2.49, "percent_on_the_guest": 45}, "lowest_empty_orbital": {"eV": 4.55, "percent_on_the_guest": 52}}, "0": {"is_settled": false, "nearest_atoms_Å": {"Al": [2.34, 2.39, 2.39], "Mg": [2.36], "O": [2.85, 2.85, 2.9, 2.91, 2.92]}, "guest_off_its_site_Å": 0.54, "largest_move_of_a_host_atom_Å": 0.97, "the_cell's_moment_μB": 1, "moment_on_the_guest_μB": 0.54, "highest_filled_orbital": {"eV": 3.12, "percent_on_the_guest": 50}, "lowest_empty_orbital": {"eV": 4.84, "percent_on_the_guest": 51}}, "-1": {"is_settled": false, "nearest_atoms_Å": {"Al": [2.28, 2.3, 2.3], "Mg": [2.31]}, "guest_off_its_site_Å": 0.46, "largest_move_of_a_host_atom_Å": 0.84, "the_cell's_moment_μB": 0, "highest_filled_orbital": {"eV": 3.48, "percent_on_the_guest": 48}, "lowest_empty_orbital": {"eV": 8.14, "percent_on_the_guest": 1}}}}, "DD-RSH-CAM": {"moments_and_shares": "Hirshfeld's and Voronoi's, in our DFT code", "nearest_atoms_of_the_replaced_atom_Å": {"Al": [1.91, 1.91, 1.91], "Mg": [1.95]}, "by_charge": {"+3": {"is_settled": false, "nearest_atoms_Å": {"O": [1.89, 1.89], "Mg": [2.44], "Al": [2.49]}, "guest_off_its_site_Å": 1.07, "largest_move_of_a_host_atom_Å": 1.1, "the_cell's_moment_μB": 0, "highest_filled_orbital": {"eV": 2.83, "percent_on_the_guest": 45}, "lowest_empty_orbital": {"eV": 8.18, "percent_on_the_guest": 42}}, "+1": {"is_settled": false, "nearest_atoms_Å": {"Mg": [2.4], "Al": [2.46, 2.5, 2.5], "O": [2.79, 2.79, 2.81, 2.93, 2.93, 2.93, 2.94, 2.95]}, "guest_off_its_site_Å": 0.65, "largest_move_of_a_host_atom_Å": 1.1, "the_cell's_moment_μB": 2, "moment_on_the_guest_μB": 1.15, "highest_filled_orbital": {"eV": 2.98, "percent_on_the_guest": 48}, "lowest_empty_orbital": {"eV": 6.75, "percent_on_the_guest": 53}}, "0": {"is_settled": false, "nearest_atoms_Å": {"Al": [2.34, 2.39, 2.39], "Mg": [2.37], "O": [2.87, 2.87, 2.92, 2.92, 2.92]}, "guest_off_its_site_Å": 0.54, "largest_move_of_a_host_atom_Å": 0.96, "the_cell's_moment_μB": 1, "moment_on_the_guest_μB": 0.55, "highest_filled_orbital": {"eV": 3.66, "percent_on_the_guest": 51}, "lowest_empty_orbital": {"eV": 7.03, "percent_on_the_guest": 51}}, "-1": {"is_settled": false, "nearest_atoms_Å": {"Al": [2.29, 2.3, 2.31], "Mg": [2.32]}, "guest_off_its_site_Å": 0.45, "largest_move_of_a_host_atom_Å": 0.82, "the_cell's_moment_μB": 0, "highest_filled_orbital": {"eV": 4.04, "percent_on_the_guest": 50}, "lowest_empty_orbital": {"eV": 10.26, "percent_on_the_guest": 1}}}}}, "structure": {"host": {"relaxed_in": "r²SCAN", "relaxed_by": "our DFT code", "origin_choice": 2, "cell": {"a": 8.085}, "sites": [["Mg", "8a", 0.125, 0.125, 0.125], ["Al", "16d", 0.5, 0.5, 0.5], ["O", "32e", 0.2636, 0.2636, 0.2636]], "starting_structure": "a measured one from the Crystallography Open Database"}, "defect_in_r²SCAN": {"supercell_vectors_Å": [[-8.085, -4.042, 4.042], [-4.042, 4.042, 8.085], [-4.042, 8.085, -4.042]], "the_16_nearest_atoms_from_the_guest_by_charge_Å": {"+3, not settled": [["O", -0.09, -0.79, 1.78], ["O", 1.79, -0.79, -0.09], ["Mg", -1.66, -0.73, -1.67], ["Al", 2.24, 1.12, 0.06], ["Al", 0.06, 1.12, 2.24], ["O", 0.14, -1.22, -2.27], ["O", -2.27, -1.22, 0.14], ["Mg", 1.02, -2.25, 1.02], ["O", -1.84, 0.88, 2.13], ["O", 2.13, 0.88, -1.84], ["O", 1.94, 1.15, 1.94], ["Al", -2.08, -1.04, 2.01], ["Al", 2.01, -1.04, -2.08], ["Al", -0.01, 3.12, -0.01], ["O", -0.14, -3.2, -0.14], ["O", -2.14, 1.06, -2.14]], "+2, not settled": [["Mg", -1.48, -1.42, -1.48], ["Al", 0.27, 2.52, 0.27], ["Al", 0.32, 0.37, 2.54], ["O", -1.82, -1.79, 0.43], ["Al", 2.54, 0.37, 0.32], ["O", 0.43, -1.79, -1.82], ["O", -1.85, 0.47, -1.85], ["O", 0.22, -1.54, 2.49], ["O", 2.49, -1.54, 0.21], ["O", -1.58, 0.25, 2.49], ["O", 2.5, 0.25, -1.58], ["O", 0.17, 2.49, -1.64], ["O", -1.63, 2.49, 0.17], ["O", 2.17, 0.46, 2.17], ["O", 0.39, 2.24, 2.16], ["O", 2.16, 2.24, 0.39]], "+1, not settled": [["Mg", -1.4, -1.39, -1.4], ["Al", 0.25, 2.42, 0.25], ["Al", 2.44, 0.3, 0.28], ["Al", 0.28, 0.3, 2.44], ["O", 0.39, -1.94, -1.95], ["O", -1.95, -1.94, 0.39], ["O", -1.96, 0.39, -1.96], ["O", 2.42, 0.16, -1.64], ["O", -1.64, 0.16, 2.42], ["O", 0.16, -1.64, 2.43], ["O", 2.42, -1.64, 0.16], ["O", 0.12, 2.41, -1.69], ["O", -1.69, 2.41, 0.12], ["O", 2.16, 0.4, 2.16], ["O", 0.37, 2.2, 2.15], ["O", 2.15, 2.2, 0.37]], "0, not settled": [["Al", 0.16, 2.3, 0.15], ["Mg", -1.37, -1.36, -1.37], ["Al", 0.26, 0.2, 2.36], ["Al", 2.37, 0.2, 0.25], ["O", 0.34, -2.0, -2.02], ["O", -2.02, -2.0, 0.34], ["O", -2.04, 0.34, -2.04], ["O", -1.7, 0.09, 2.37], ["O", 2.38, 0.09, -1.7], ["O", 2.45, -1.74, 0.09], ["O", 0.09, -1.75, 2.45], ["O", -1.8, 2.42, 0.04], ["O", 0.32, 2.14, 2.11], ["O", 0.04, 2.42, -1.81], ["O", 2.11, 2.14, 0.32], ["O", 2.15, 0.34, 2.15]], "-1, not settled": [["Al", 0.12, 2.26, 0.13], ["Al", 0.15, 0.15, 2.27], ["Al", 2.27, 0.15, 0.15], ["Mg", -1.34, -1.35, -1.33], ["O", 0.3, -2.07, -2.06], ["O", -2.06, -2.07, 0.3], ["O", -2.08, 0.28, -2.08], ["O", 2.1, 0.3, 2.1], ["O", 0.28, 2.13, 2.09], ["O", 2.09, 2.13, 0.28], ["O", -1.81, 0.01, 2.41], ["O", 2.41, 0.01, -1.82], ["O", 0.02, -1.83, 2.42], ["O", 2.42, -1.83, 0.02], ["O", -1.87, 2.4, -0.02], ["O", -0.02, 2.4, -1.87]]}}}, "notes": {"on all the methods": ["Charges from +3 to −1 were calculated, in a supercell of 84 atoms whose images lie 9.9 Å apart. There, at one mean-value k-point, away from Γ, VASP relaxed 67 defect structures with PBEsol, and then, with r²SCAN, the best at each charge that the defect held. A relaxation stops, often at its first step in the second functional, once it is predicted to gain under 4 meV more in the first or 8 meV in the second (16 after its first step), and that gain is counted. One that runs out of steps may have up to 50 meV left. The size correction (after Kumagai and Oba) uses a static permittivity of 8.0. Of the structures in PBEsol, 28 began from random distortions, at charges of +3, +2, +1, 0 and −1. Where PBEsol left other forms near the best there, the lowest few were relaxed in r²SCAN too. Last, four in PBEsol began from the best structure of a nearby charge. That stage found no clearly lower state that is counted.", "Only the nearest neighbours are listed, so longer bonds may be left out.", "Every value leaves out spin–orbit coupling, which in r²SCAN hardly changes the host's gap.", "The host was relaxed with its symmetry kept. On a coarser k-mesh that both codes took, VASP's gap with the supercell's PAW files differs from our DFT code's in HSE06 by −0.018 eV (−0.3%), and in DD-RSH-CAM by −0.079 eV (−0.9%). The conduction-band bottom is set by our DFT code's gap, so depths below it from VASP's cells would change by as much against VASP's own.", "DD-RSH-CAM's share of exact exchange comes from the electronic permittivity in r²SCAN, and wasn't made self-consistent. Fitted to the screening in the random-phase approximation on r²SCAN's bands, its inverse range is 1.50 Å⁻¹.", "The search can still miss a lower structure. In 91 settled defects of a random sample, twelve further random starting structures at each charge that they held lowered the least energy at some Fermi level by over 0.1 eV in 11, in r²SCAN's first supercell. The median of those falls was 0.4 eV (17% of the gap), and the largest 1.9 eV. Counting unstable charges too, 27 of 424 states fell by over 0.1 eV. This record's values include no such further random structures.", "To scale any error here, 0.1 eV is 1.4% of this crystal's gap in HSE06. The tests and other runs of ours that the methods' notes cite mostly used earlier builds of the programs."], "on r²SCAN": ["Aligned by the mean electrostatic potential, HSE06's valence-band top lies 0.86 eV below r²SCAN's, and its conduction-band bottom 0.11 eV above r²SCAN's, whose gap is 6.20 eV with the supercell's settings. Unless it is said below, a deep level stays put while those edges move, so its depth changes by that edge's shift.", "With r²SCAN, VASP also relaxed the states that are stable or nearly so in a larger supercell, of 182 atoms whose images lie 12.8 Å apart, and corrected them likewise. That changed their energies by −0.05 eV at +3, −0.09 eV at +2, −0.09 eV at +1, −0.05 eV at 0 and −0.15 eV at −1. The results include those changes, while the structures and the relaxation that follows a capture are the first cell's. Any other charge takes the change of the nearest one that was repeated. Counting from the valence-band top, the first cell alone gave (+3/+2) at 2.34 eV; (+2/+1) at 2.73 eV; (+1/0) at 3.69 eV; (0/−1) at 4.48 eV. Not all of that is settled.", "At a charge of −1, it has 3 Al at 2.28 Å and 1 Mg at 2.32 Å, where O had 3 Al at 1.92 Å and 1 Mg at 1.94 Å, and lies 0.5 Å off the site, and one Mg atom has moved 0.8 Å away from the defect's site. At a charge of 0, with one unpaired electron and 55% of the atoms' spin on one As, it has 3 Al at 2.31 to 2.39 Å and 1 Mg at 2.37 Å, where O had 3 Al at 1.92 Å and 1 Mg at 1.94 Å, and lies 0.5 Å off the site, and one Mg atom has moved 1.0 Å away from the defect's site. At a charge of +1, with two unpaired electrons and 58% of the atoms' spin on one As, it has 1 Mg at 2.42 Å, 3 Al at 2.44 to 2.48 Å and 9 O at 2.78 to 2.94 Å, where O had 3 Al at 1.92 Å, 1 Mg at 1.94 Å and 6 O at 2.87 Å, and lies 0.6 Å off the site, and one Mg atom has moved 1.1 Å away from the defect's site. At a charge of +2, with three unpaired electrons and 56% of the atoms' spin on one As, it has 1 Mg at 2.52 Å, 3 Al at 2.54 to 2.59 Å and 9 O at 2.59 to 2.98 Å, where O had 3 Al at 1.92 Å, 1 Mg at 1.94 Å and 6 O at 2.87 Å, and lies 0.8 Å off the site, and one Mg atom has moved 1.3 Å away from the defect's site. At a charge of +3, it has 2 O at 1.95 Å, where O had 3 Al at 1.92 Å and 1 Mg at 1.94 Å (of which 1 Mg is now 2.46 Å away and 3 Al are now 2.50 to 3.12 Å away), and lies 1.1 Å off the site, and one Mg atom has moved 1.2 Å away from the defect's site.", "At a charge of −1 the defect can capture a hole from the valence-band top, which frees 4.38 eV. The atoms then move, by 1.7 amu^½ Å in mass-weighted distance, and give 1.21 eV to phonons, so the emission peaks at 3.17 eV. Of that relaxation, 0.46 eV is the correction for the cell's size, mostly for the ions' polarisation beyond it. The motion and its forces are only those within the cell. By the forces that set off that motion, the phonons' mean energy is 76 meV, and so the Huang–Rhys factor is 16. That makes the band 0.71 eV wide at half its height in the cold, and 0.75 eV at 300 K. The two states' parabolas cross 2.1 eV up, which is the classical barrier to capture without light. Any error in HSE06's gap passes into these energies. Stiff modes rule the phonons' mean energy, so the Huang–Rhys factor is a lower bound. The hole is taken from its band's edge, though by this method it first traps itself in this crystal, by 0.67 eV, which would lower the zero-phonon line by as much. In our tests of an earlier version of this method in GaN, emission peaks were 0.15 to 0.9 eV too low, or 4 to 26% of its gap.", "The spin isn't settled, since in the first supercell, with two unpaired electrons the charge of +3 lies only about 0.13 eV higher than with none. The search stops at a charge of +3, though the defect may have more electrons to lose. So a level may be missing, and the formation energy too high where the Fermi level is low. Runs beyond it were made, but some didn't settle or moved atoms too far out for this cell.", "A form at a charge of +5, which couldn't be counted, may leave +2 unstable, so the energy and levels at +2 aren't settled. A form at a charge of +5, which couldn't be counted, may leave +3 unstable, so the energy and levels at +3 aren't settled. That charge may be the lowest in mid-gap, so the energy there isn't settled.", "These numbers aren't settled, and are only for information. The charges that came out stable are +3, +2, +1, 0 and −1. With the Fermi level at the valence-band top, the formation energy came out at −3.04 eV at a charge of +3 and −0.75 eV at +2. Counted from the valence-band top, the runs put the level (+3/+2) at 2.29 eV and the level (+2/+1) at 2.74 eV. In mid-gap the formation energy came out at 5.58 eV.", "O₂ is taken as no richer than at 1000 K and 1 bar, and all else is at 0 K.", "The size correction reaches 2.4 eV in the first supercell, so the energy at a charge of +3 is less sure. HSE06 often makes so wide a gap too narrow, by a few tenths of an eV or, in the widest, by over 2 eV, so levels may lie further from one edge or both than is given, and one just inside the true gap may be missed. The edges' error also passes into the formation energies of charged states, and of those with a shallow or localised carrier.", "The chemical potentials rest on energies at 0 K in r²SCAN, by our DFT code, of the elements, the host and any competing phases, each relaxed within its symmetry and searched for lower magnetic states in small cells. Those phases were picked from lists of known and predicted crystals by earlier calculations and learned potentials' estimates, so one may have been missed. Unmeasured cells that seem to be only the host with a little of the guest weren't counted."], "on HSE06": ["Our DFT code then relaxed the perfect cell and six of the defect's structures in HSE06, on the same lattice. The perfect cell's atoms hardly moved. The valence-band top and the gap of 7.18 eV are HSE06's by our DFT code for the crystal's own cell, whose atoms were relaxed likewise, but on a k-mesh and with its symmetry kept. That hardly changed the gap.", "The study in r²SCAN has these doubts. A form at a charge of +5, which couldn't be counted, may leave +2 unstable, so the energy and levels at +2 aren't settled. A form at a charge of +5, which couldn't be counted, may leave +3 unstable, so the energy and levels at +3 aren't settled. That charge may be the lowest in mid-gap, so the energy there isn't settled. The hybrid started only from its structures, so a level beside a charge of +3 and +2 isn't settled here either.", "At each structure's end our DFT code searched for a lower electronic state, with the net spin free. The atoms were held in that search, so it can miss a state that is lower only once they have moved. For the states that count it found none more than 0.03 eV lower.", "With r²SCAN, VASP also relaxed the states that are stable or nearly so in a larger supercell, of 182 atoms whose images lie 12.8 Å apart, and corrected them likewise. That changed their energies by −0.05 eV at +3, −0.09 eV at +2, −0.09 eV at +1, −0.05 eV at 0 and −0.15 eV at −1. HSE06 wasn't run in that cell, and its energies at those charges are given the same changes. Any other charge takes the change of the nearest one that was repeated.", "As the Fermi level rises through the gap, the defect's charge seems to go from +3 to +2, then +1, then 0, then −1. (+3/+2) isn't settled, and came out 2.56 eV above the valence-band top and 4.62 eV below the conduction-band bottom. (+2/+1) isn't settled, and came out 2.62 eV above the valence-band top and 4.56 eV below the conduction-band bottom. (+1/0) lies 3.60 eV above the valence-band top and 3.58 eV below the conduction-band bottom. (0/−1) lies 4.23 eV above the valence-band top and 2.95 eV below the conduction-band bottom.", "Counting from the valence-band top, the study from r²SCAN's energies, in the same gap, has (+3/+2) at 2.29 eV; (+2/+1) at 2.74 eV; (+1/0) at 3.72 eV; (0/−1) at 4.38 eV. Not all of that study's levels are settled.", "At a charge of −1, it has 3 Al at 2.29 Å and 1 Mg at 2.31 Å, where O had 3 Al at 1.92 Å and 1 Mg at 1.94 Å, and lies 0.5 Å off the site, and one Mg atom has moved 0.8 Å away from the defect's site. At a charge of 0, with one unpaired electron and 53% of the atoms' spin on one As, it has 3 Al at 2.34 to 2.39 Å, 1 Mg at 2.36 Å and 2 O at 2.85 Å, where O had 3 Al at 1.92 Å and 1 Mg at 1.94 Å, and lies 0.5 Å off the site, and one Mg atom has moved 1.0 Å away from the defect's site. At a charge of +1, with two unpaired electrons and 56% of the atoms' spin on one As, it has 1 Mg at 2.40 Å, 3 Al at 2.45 to 2.49 Å and 7 O at 2.77 to 2.93 Å, where O had 3 Al at 1.92 Å, 1 Mg at 1.94 Å and 4 O at 2.87 Å, and lies 0.6 Å off the site, and one Mg atom has moved 1.1 Å away from the defect's site. At a charge of +2, with three unpaired electrons and 54% of the atoms' spin on one As, it has 1 Mg at 2.52 Å, 3 Al at 2.55 to 2.60 Å and 9 O at 2.59 to 2.99 Å, where O had 3 Al at 1.92 Å, 1 Mg at 1.94 Å and 6 O at 2.87 Å, and lies 0.8 Å off the site, and one Mg atom has moved 1.3 Å away from the defect's site. At a charge of +3, it has 2 O at 1.92 Å, where O had 3 Al at 1.92 Å and 1 Mg at 1.94 Å (of which 1 Mg is now 2.47 Å away and 3 Al are now 2.50 to 3.11 Å away), and lies 1.1 Å off the site, and one Mg atom has moved 1.2 Å away from the defect's site.", "The defect's own relaxation in HSE06 gained 0.02 eV at +3, 0.01 eV at +2, 0.01 eV at +1, 0.01 eV at 0 and 0.01 eV at −1.", "At a charge of −1 the defect can capture a hole from the valence-band top, which frees 4.23 eV. The atoms then move, by 1.6 amu^½ Å in mass-weighted distance, and give 1.17 eV to phonons, so the emission peaks at 3.06 eV. Of that relaxation, 0.46 eV is the correction for the cell's size, mostly for the ions' polarisation beyond it. The motion and its forces are only those within the cell. By the forces that set off that motion, the phonons' mean energy is 75 meV, and so the Huang–Rhys factor is 16. That makes the band 0.70 eV wide at half its height in the cold, and 0.74 eV at 300 K. The two states' parabolas cross 2.0 eV up, which is the classical barrier to capture without light. Any error in HSE06's gap passes into these energies. Stiff modes rule the phonons' mean energy, so the Huang–Rhys factor is a lower bound. This hybrid's light, as it's calculated here, wasn't checked against measurement.", "The search stops at a charge of +3, though the defect may have more electrons to lose. So a level may be missing where the Fermi level is low. Runs beyond it were made, but some didn't settle or moved atoms too far out for this cell.", "HSE06 often makes so wide a gap too narrow, by a few tenths of an eV or, in the widest, by over 2 eV, so levels may lie further from one edge or both than is given, and one just inside the true gap may be missed."], "on DD-RSH-CAM": ["Our DFT code then relaxed the perfect cell and six of the defect's structures in DD-RSH-CAM, on the same lattice. The perfect cell's atoms moved by up to 0.01 Å, which gained 0.05 eV, and the defect's structures were given the same moves beforehand. The valence-band top and the gap of 9.24 eV are DD-RSH-CAM's by our DFT code for the crystal's own cell, whose atoms were relaxed likewise, but on a k-mesh and with its symmetry kept. That narrowed the gap by 0.02 eV. DD-RSH-CAM's share of exact exchange falls from 100% at short range to 34% at long range, which is the inverse of the crystal's electronic permittivity, and is half way between at 0.3 Å.", "The study in r²SCAN has these doubts. A form at a charge of +5, which couldn't be counted, may leave +2 unstable, so the energy and levels at +2 aren't settled. A form at a charge of +5, which couldn't be counted, may leave +3 unstable, so the energy and levels at +3 aren't settled. That charge may be the lowest in mid-gap, so the energy there isn't settled. The hybrid started only from its structures, so a level beside a charge of +3 and +2 isn't settled here either.", "At each structure's end our DFT code searched for a lower electronic state, with the net spin free. The atoms were held in that search, so it can miss a state that is lower only once they have moved. For the states that count it found none more than 0.03 eV lower.", "With r²SCAN, VASP also relaxed the states that are stable or nearly so in a larger supercell, of 182 atoms whose images lie 12.8 Å apart, and corrected them likewise. That changed their energies by −0.05 eV at +3, −0.09 eV at +2, −0.09 eV at +1, −0.05 eV at 0 and −0.15 eV at −1. DD-RSH-CAM wasn't run in that cell, and its energies at those charges are given the same changes. Any other charge takes the change of the nearest one that was repeated.", "As the Fermi level rises through the gap, the defect's charge seems to go from +3 to +1, then 0, then −1. (+3/+1) isn't settled, and came out 4.04 eV above the valence-band top and 5.20 eV below the conduction-band bottom. It takes more than one electron at once (negative U), and there the charge +2 lies 0.12 eV higher. (+1/0) lies 4.97 eV above the valence-band top and 4.26 eV below the conduction-band bottom. (0/−1) lies 5.61 eV above the valence-band top and 3.63 eV below the conduction-band bottom.", "Counting from the valence-band top, the study from r²SCAN's energies, in HSE06's gap of 7.2 eV, has (+3/+2) at 2.29 eV; (+2/+1) at 2.74 eV; (+1/0) at 3.72 eV; (0/−1) at 4.38 eV. That puts (+3/+2) 4.89 eV, (+2/+1) 4.45 eV, (+1/0) 3.46 eV and (0/−1) 2.80 eV below HSE06's conduction-band bottom. Not all of that study's levels are settled.", "At a charge of −1, it has 3 Al at 2.30 Å and 1 Mg at 2.32 Å, where O had 3 Al at 1.91 Å and 1 Mg at 1.95 Å, and lies 0.5 Å off the site, and one Mg atom has moved 0.8 Å away from the defect's site. At a charge of 0, with one unpaired electron and 55% of the atoms' spin on one As, it has 3 Al at 2.34 to 2.39 Å and 1 Mg at 2.37 Å, where O had 3 Al at 1.91 Å and 1 Mg at 1.95 Å, and lies 0.5 Å off the site, and one Mg atom has moved 1.0 Å away from the defect's site. At a charge of +1, with two unpaired electrons and 58% of the atoms' spin on one As, it has 1 Mg at 2.40 Å, 3 Al at 2.46 to 2.50 Å and 5 O at 2.79 to 2.93 Å, where O had 3 Al at 1.91 Å, 1 Mg at 1.95 Å and 2 O at 2.87 Å, and lies 0.6 Å off the site, and one Mg atom has moved 1.1 Å away from the defect's site. At a charge of +3, it has 2 O at 1.89 Å, where O had 3 Al at 1.91 Å and 1 Mg at 1.95 Å (of which 1 Mg is now 2.44 Å away and 3 Al are now 2.49 to 3.12 Å away), and lies 1.1 Å off the site, and one Mg atom has moved 1.1 Å away from the defect's site.", "The defect's own relaxation in DD-RSH-CAM gained 0.10 eV at +3, 0.03 eV at +2, 0.03 eV at +1, 0.04 eV at 0 and 0.04 eV at −1.", "At a charge of −1 the defect can capture a hole from the valence-band top, which frees 5.61 eV. The atoms then move, by 1.6 amu^½ Å in mass-weighted distance, and give 1.21 eV to phonons, so the emission peaks at 4.40 eV. Of that relaxation, 0.47 eV is the correction for the cell's size, mostly for the ions' polarisation beyond it. The motion and its forces are only those within the cell. By the forces that set off that motion, the phonons' mean energy is 78 meV, and so the Huang–Rhys factor is 16. That makes the band 0.72 eV wide at half its height in the cold, and 0.76 eV at 300 K. The two states' parabolas cross 4.0 eV up, which is the classical barrier to capture without light. Any error in DD-RSH-CAM's gap passes into these energies. Stiff modes rule the phonons' mean energy, so the Huang–Rhys factor is a lower bound. This hybrid's light, as it's calculated here, wasn't checked against measurement.", "The search stops at a charge of +3, though the defect may have more electrons to lose. So a level may be missing where the Fermi level is low. Runs beyond it were made, but some didn't settle or moved atoms too far out for this cell.", "In our tests on oxides of Zn, Cd or main-group metals, DD-RSH-CAM's gap was usually wider than the measured one, in nine of them by 0.7 eV on average. So this gap may be too wide, and levels may lie nearer one edge or both than is given."]}, "run_times": ["HSE06 single point, with a search for lower states, in our DFT code, 2 runs (84 atoms): 163 to 898 s each on 8 vCPUs (AMD EPYC, Intel Xeon).", "HSE06 relaxation, with a search for lower states, in our DFT code, 7 runs (84 atoms): 75 to 1,189 s each on 8 vCPUs (AMD EPYC, Intel Xeon).", "HSE06 band edges of the host in our DFT code (14 atoms): 12 s on 16 vCPUs (AMD EPYC).", "HSE06 relaxation of the host's own cell in our DFT code (14 atoms): 20 s on 8 vCPUs (AMD EPYC).", "HSE06 band edges of the host in our DFT code (14 atoms): 80 s on 8 vCPUs (Intel Xeon).", "DD-RSH-CAM single point, with a search for lower states, in our DFT code, 2 runs (84 atoms): 335 to 1,523 s each on 8 vCPUs (AMD EPYC, Intel Xeon).", "DD-RSH-CAM relaxation, with a search for lower states, in our DFT code, 7 runs (84 atoms): 305 to 1,845 s each on 8 vCPUs (AMD EPYC, Intel Xeon).", "DD-RSH-CAM band edges of the host in our DFT code (14 atoms): 18 s on 16 vCPUs (AMD EPYC).", "DD-RSH-CAM relaxation of the host's own cell in our DFT code (14 atoms): 108 s on 8 vCPUs (Intel Xeon).", "DD-RSH-CAM band edges of the host in our DFT code (14 atoms): 52 s on 8 vCPUs (AMD EPYC).", "HSE06 single point of a reference in our DFT code, 2 runs (2 atoms): 10 to 57 s each on 8 vCPUs (AMD EPYC).", "r²SCAN single point, with a search for lower states, in our DFT code, 6 runs (84 atoms): 31 to 74 s each on 8 vCPUs (AMD EPYC).", "r²SCAN single point of a reference in our DFT code, 2 runs (2 atoms): 6 to 9 s each on 8 vCPUs (AMD EPYC).", "G₀W₀ of the host in our DFT code (14 atoms): 7 s on 16 vCPUs (AMD EPYC).", "G₀W₀ of a doped supercell in our DFT code (84 atoms): 253 s on 16 vCPUs (Intel Xeon)."]}